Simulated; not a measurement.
{"material": "amorphous SiO₂/largely crystalline HfO₂ with an oxide layer of 75% Te and 25% La", "family": "dipole layers between amorphous silica and largely crystalline hafnia", "design": {"dopant": "Te", "codopant": "La", "share": 25}, "added_cations_1e14_per_cm2": {"La": 1.81, "Te": 5.44}, "method": "Learned potentials made this structure. NEP89 quenched the two films, and PET-MAD relaxed them, and then, with every mass set to 25 u, melted the middle of the stack at 5000 K, held it at 3200 K for 4.5 ps, cooled it to 1400 K in 9 ps and then to 100 K, and relaxed it. r²SCAN at 500 eV (PAW, Γ point, dipole correction) then relaxed it for up to 12 steps, towards 0.12 eV/Å. Atoms tagged 0 stayed where the potentials put them, and those tagged 2 moved as one body. The undoped stacks' and crystalline oxides' values were calculated beforehand in the DFT code, with the same PAW files. A threshold shift is the vacuum step of a blank, which is the same stack with a layer of HfO₂, less this stack's.", "check_against_measurements": "This method missed its check: for six elements, differences between mean shifts were 0.32 V off, where 0.25 was allowed and predicting no change gives 0.44. That supports a large change's direction, and not its size. The other quantities are unchecked. No measured shift was compared for Te.", "limits": "There is no silicon channel, gate metal or fixed charge, and the layer was put at the interface by hand. The potentials have no explicit long-range electrostatics. PET-MAD's energies favour large dipoles more than r²SCAN's do, so it probably exaggerates differences between layers. The slab's free faces can set its gap. The melt's height is fixed by an assumed volume for each oxide, which the added thickness mostly repeats.", "note": "This is one small glass. Its step scatters from glass to glass by 0.6 to 1.2 V, depending on the layer, so only the mean of many is a prediction. A state's shares are as the DFT code divides it among the atoms, and another division would give other shares.", "zero_of_the_shifts": "The blank only adds HfO₂ to HfO₂, which should shift nothing, yet its vacuum step lies 0.26 ± 0.05 V from that of the stack with no layer, for an unknown cause. So the zero of these shifts is unsure by about that much, and those from the blank were mostly more negative than the measured ones.", "threshold_shift_of_all_cells_V": {"mean": -0.716, "standard_error": 0.081, "cells": 128, "mean_from_the_stack_with_no_layer": -0.451}, "r2SCAN": {"vacuum_step_hafnia_less_silica_eV": -1.339, "slab_gap_eV": 3.904, "highest_filled_state_shares": {"O": 0.74, "Si": 0.0, "Hf": 0.01, "Te": 0.23, "La": 0.02}, "lowest_empty_state_shares": {"O": 0.46, "Si": 0.01, "Hf": 0.05, "Te": 0.43, "La": 0.04}, "threshold_shift_V": -0.356, "largest_force_left_eV_per_angstrom": 0.069, "dopants": {"La": {"effective_coordination_number": 5.31, "oxygen_bond_angstrom": 2.433, "share_of_its_oxygens_on_Si": 0.42, "share_of_its_oxygens_on_Hf": 0.42}, "Te": {"effective_coordination_number": 3.34, "oxygen_bond_angstrom": 1.923, "share_of_its_oxygens_on_Si": 0.18, "share_of_its_oxygens_on_Hf": 0.41}}, "Si_O_Si_bridges": 45, "oxygens_on_one_Si": 6, "O_O_bonds": 0}, "structure_from_the_learned_potentials": {"cell_angstrom": [10.5, 10.5, 30.0], "elements": "O O O O O Si Si O O O O O O O Si O O Si O O O Si Si Si Si O O Si O O O Si O Si O O O O O O O Si O O O Si O Si O O Si Si O O Si O Si O O Si Si O O O Si O Si O O Si O Si O O O O Hf Hf O Hf Hf O O O O O O O O Hf O O Hf Hf O Hf O Hf Hf O O O Hf O Hf Hf O Hf O Hf O O O O Hf O Hf Hf O Hf O Hf O Hf O O O O O O O O O O O O O O O Hf Hf Hf O O O O Te O O Te O O O Te O O O O O O Te O O La Te La Te", "tags": "00010000110000011110000101110100111110010010011010111110110100111001111021121221221111122221212221111121122211212212122211121112221211222121211211111111111111111111111", "positions_angstrom": [[8.595, 2.858, 5.232], [7.49, 2.323, 7.542], [4.572, 2.184, 7.827], [4.18, 6.67, 12.097], [8.938, 7.068, 8.484], [7.246, 3.088, 6.133], [4.482, 1.883, 6.238], [7.182, 4.684, 6.416], [5.596, 1.922, 12.62], [4.667, 0.317, 9.551], [0.291, 10.341, 7.897], [3.583, 8.041, 5.78], [9.866, 8.601, 6.19], [5.073, 6.066, 6.344], [10.054, 2.414, 5.834], [10.048, 4.358, 11.52], [4.759, 4.213, 12.011], [4.512, 1.943, 9.465], [3.367, 2.355, 10.515], [5.875, 2.416, 5.553], [7.478, 7.368, 6.382], [3.532, 6.531, 6.384], [8.811, 2.454, 8.464], [4.515, 8.222, 11.798], [6.568, 6.095, 6.919], [8.557, 4.155, 8.965], [2.237, 9.903, 10.335], [5.978, 3.146, 11.602], [2.935, 6.519, 7.905], [3.574, 5.144, 9.86], [10.207, 0.818, 5.496], [3.209, 9.513, 6.368], [4.825, 0.777, 19.131], [9.95, 8.448, 11.611], [0.732, 9.034, 12.394], [1.766, 0.783, 12.616], [9.044, 1.193, 9.436], [2.65, 5.409, 5.571], [6.499, 6.269, 8.54], [5.897, 2.665, 10.07], [4.184, 0.282, 5.992], [2.167, 3.931, 6.112], [0.996, 5.552, 9.638], [8.343, 9.506, 8.009], [10.048, 2.59, 7.444], [8.039, 5.767, 9.115], [2.255, 9.106, 17.775], [9.527, 10.202, 8.906], [7.981, 5.936, 10.728], [0.786, 3.398, 5.408], [3.679, 5.304, 11.446], [2.043, 9.868, 11.948], [9.788, 9.273, 10.216], [4.352, 8.37, 10.192], [0.673, 5.485, 11.218], [2.064, 4.099, 7.746], [3.598, 9.62, 9.474], [3.39, 9.139, 12.537], [1.741, 9.798, 5.772], [8.524, 4.879, 11.844], [8.673, 8.107, 7.214], [3.147, 9.31, 7.97], [10.467, 6.908, 11.486], [7.071, 8.122, 14.687], [7.214, 8.962, 13.313], [3.262, 2.797, 5.707], [2.335, 5.307, 8.817], [5.985, 8.606, 12.313], [7.171, 0.063, 13.679], [6.038, 1.172, 14.053], [8.617, 8.638, 12.52], [0.245, 10.005, 6.306], [3.94, 2.738, 24.701], [10.241, 2.77, 21.072], [5.422, 2.395, 17.369], [1.499, 2.737, 24.762], [8.794, 1.022, 20.666], [2.648, 4.487, 24.336], [9.148, 7.986, 22.747], [0.943, 9.882, 19.292], [0.06, 6.236, 23.237], [9.189, 9.742, 24.698], [5.014, 6.209, 21.096], [2.502, 6.468, 20.453], [1.424, 6.45, 17.318], [7.755, 9.716, 20.913], [0.294, 8.417, 15.672], [9.188, 2.741, 24.7], [6.747, 2.739, 24.754], [2.647, 0.986, 24.335], [6.428, 0.989, 22.936], [6.628, 6.69, 17.162], [7.894, 4.488, 24.329], [3.584, 4.503, 20.584], [1.498, 9.735, 24.76], [0.061, 2.738, 23.231], [9.151, 0.995, 22.744], [0.968, 2.751, 19.375], [3.537, 0.978, 20.636], [10.306, 9.734, 21.08], [1.913, 0.207, 15.484], [7.695, 2.759, 20.887], [2.647, 7.985, 24.337], [2.216, 1.08, 18.948], [0.896, 6.058, 19.256], [5.309, 6.239, 23.227], [6.424, 4.489, 22.938], [7.895, 7.988, 24.329], [7.718, 8.286, 18.887], [6.205, 2.732, 19.332], [3.9, 0.989, 22.75], [7.74, 6.331, 20.62], [6.748, 6.239, 24.753], [3.941, 9.741, 24.707], [9.006, 8.034, 20.602], [3.899, 7.993, 22.75], [3.8, 7.983, 20.706], [7.897, 0.989, 24.327], [1.176, 0.988, 22.946], [0.063, 9.736, 23.231], [10.255, 6.242, 21.067], [8.781, 4.486, 20.618], [2.15, 4.412, 19.122], [5.31, 2.738, 23.228], [7.386, 4.389, 18.997], [2.477, 2.71, 20.885], [5.086, 7.972, 19.196], [1.174, 4.489, 22.95], [1.5, 6.236, 24.768], [3.943, 6.239, 24.704], [6.556, 4.98, 14.447], [6.748, 9.739, 24.755], [6.085, 9.597, 17.228], [2.493, 9.606, 20.582], [9.145, 4.494, 22.745], [3.896, 4.492, 22.747], [9.189, 6.238, 24.709], [4.983, 2.727, 20.985], [1.176, 7.983, 22.948], [6.282, 9.787, 19.457], [5.309, 9.739, 23.232], [6.251, 6.169, 19.233], [10.111, 4.492, 19.121], [6.425, 7.99, 22.938], [10.265, 1.999, 14.791], [6.705, 2.339, 15.004], [1.976, 7.915, 16.311], [9.122, 4.258, 15.715], [2.102, 5.046, 11.991], [0.148, 10.482, 14.897], [7.374, 1.018, 19.12], [4.917, 4.594, 19.093], [4.659, 0.635, 14.637], [8.175, 5.725, 15.017], [0.004, 8.02, 19.145], [7.459, 3.672, 11.945], [5.02, 9.748, 21.14], [8.764, 5.707, 13.212], [9.746, 0.234, 16.573], [10.174, 0.981, 19.199], [5.607, 3.72, 15.929], [0.645, 2.746, 17.293], [4.005, 3.324, 15.056], [3.804, 0.659, 16.858], [9.496, 2.368, 16.516], [3.093, 2.431, 12.974], [7.476, 8.38, 16.828]]}, "structure_after_r2SCAN": {"cell_angstrom": [10.5, 10.5, 30.0], "elements": "O O O O O Si Si O O O O O O O Si O O Si O O O Si Si Si Si O O Si O O O Si O Si O O O O O O O Si O O O Si O Si O O Si Si O O Si O Si O O Si Si O O O Si O Si O O Si O Si O O O O Hf Hf O Hf Hf O O O O O O O O Hf O O Hf Hf O Hf O Hf Hf O O O Hf O Hf Hf O Hf O Hf O O O O Hf O Hf Hf O Hf O Hf O Hf O O O O O O O O O O O O O O O Hf Hf Hf O O O O Te O O Te O O O Te O O O O O O Te O O La Te La Te", "tags": "00010000110000011110000101110100111110010010011010111110110100111001111021121221221111122221212221111121122211212212122211121112221211222121211211111111111111111111111", "positions_angstrom": [[8.595, 2.858, 5.232], [7.49, 2.323, 7.542], [4.572, 2.184, 7.827], [4.2, 6.718, 12.099], [8.938, 7.068, 8.484], [7.246, 3.088, 6.133], [4.482, 1.883, 6.238], [7.182, 4.684, 6.416], [5.619, 1.962, 12.581], [4.687, 0.325, 9.555], [0.291, 10.341, 7.897], [3.583, 8.041, 5.78], [9.866, 8.601, 6.19], [5.073, 6.066, 6.344], [10.054, 2.414, 5.834], [10.067, 4.398, 11.548], [4.798, 4.261, 11.959], [4.542, 1.952, 9.455], [3.393, 2.387, 10.482], [5.875, 2.416, 5.553], [7.478, 7.368, 6.382], [3.532, 6.531, 6.384], [8.811, 2.454, 8.464], [4.524, 8.267, 11.767], [6.568, 6.095, 6.919], [8.562, 4.154, 8.968], [2.237, 9.925, 10.31], [6.002, 3.186, 11.574], [2.935, 6.519, 7.905], [3.575, 5.169, 9.86], [10.207, 0.818, 5.496], [3.209, 9.513, 6.368], [4.437, 0.827, 19.041], [9.95, 8.482, 11.626], [0.752, 9.053, 12.39], [1.733, 0.833, 12.548], [9.045, 1.193, 9.43], [2.65, 5.409, 5.571], [6.499, 6.269, 8.54], [5.923, 2.68, 10.048], [4.184, 0.282, 5.992], [2.167, 3.931, 6.112], [0.997, 5.566, 9.641], [8.343, 9.506, 8.009], [10.048, 2.59, 7.444], [8.045, 5.767, 9.11], [1.921, 9.099, 17.7], [9.527, 10.202, 8.906], [7.996, 5.956, 10.718], [0.786, 3.398, 5.408], [3.701, 5.353, 11.441], [2.043, 9.911, 11.923], [9.786, 9.287, 10.223], [4.344, 8.378, 10.164], [0.685, 5.526, 11.223], [2.064, 4.099, 7.746], [3.602, 9.641, 9.464], [3.408, 9.2, 12.501], [1.741, 9.798, 5.772], [8.538, 4.915, 11.845], [8.673, 8.107, 7.214], [3.147, 9.31, 7.97], [10.46, 6.94, 11.49], [6.958, 8.131, 14.634], [7.184, 9.001, 13.289], [3.262, 2.797, 5.707], [2.335, 5.307, 8.817], [6.005, 8.671, 12.23], [7.104, 0.088, 13.722], [5.978, 1.228, 14.032], [8.622, 8.695, 12.546], [0.245, 10.005, 6.306], [3.476, 2.793, 24.604], [9.806, 2.825, 20.985], [5.088, 2.452, 17.253], [1.034, 2.792, 24.665], [8.385, 1.076, 20.565], [2.183, 4.541, 24.239], [8.684, 8.041, 22.65], [0.52, 9.941, 19.122], [-0.405, 6.291, 23.14], [8.724, 9.796, 24.601], [4.584, 6.264, 20.995], [2.074, 6.526, 20.371], [1.074, 6.451, 17.246], [7.324, 9.771, 20.852], [0.133, 8.361, 15.503], [8.724, 2.796, 24.603], [6.282, 2.793, 24.658], [2.182, 1.041, 24.238], [5.963, 1.044, 22.84], [6.321, 6.754, 17.075], [7.429, 4.543, 24.232], [3.178, 4.554, 20.493], [1.034, 9.79, 24.663], [-0.403, 2.793, 23.134], [8.686, 1.05, 22.647], [0.588, 2.797, 19.309], [3.11, 1.007, 20.529], [9.876, 9.805, 20.947], [1.806, 0.115, 15.315], [7.266, 2.812, 20.789], [2.183, 8.04, 24.24], [1.813, 1.11, 18.868], [0.485, 6.103, 19.17], [4.845, 6.294, 23.13], [5.959, 4.544, 22.841], [7.43, 8.042, 24.232], [7.32, 8.346, 18.826], [5.8, 2.777, 19.253], [3.436, 1.044, 22.653], [7.313, 6.381, 20.519], [6.283, 6.294, 24.656], [3.476, 9.796, 24.61], [8.599, 8.089, 20.505], [3.434, 8.047, 22.653], [3.365, 8.038, 20.602], [7.432, 1.044, 24.23], [0.711, 1.042, 22.849], [-0.402, 9.791, 23.134], [9.818, 6.292, 20.967], [8.364, 4.536, 20.51], [1.746, 4.468, 19.066], [4.845, 2.793, 23.131], [6.98, 4.438, 18.891], [2.056, 2.745, 20.804], [4.677, 8.024, 19.097], [0.709, 4.544, 22.853], [1.036, 6.291, 24.671], [3.479, 6.294, 24.607], [6.51, 4.994, 14.406], [6.284, 9.794, 24.658], [5.75, 9.628, 17.12], [2.054, 9.632, 20.448], [8.68, 4.549, 22.648], [3.432, 4.547, 22.65], [8.724, 6.292, 24.612], [4.552, 2.777, 20.89], [0.711, 8.038, 22.852], [5.886, 9.829, 19.394], [4.845, 9.794, 23.135], [5.838, 6.216, 19.14], [9.706, 4.534, 19.019], [5.961, 8.044, 22.841], [10.138, 1.941, 14.726], [6.6, 2.375, 15.023], [1.749, 7.866, 16.269], [9.051, 4.216, 15.602], [2.122, 5.113, 11.99], [0.016, 10.438, 14.83], [6.971, 1.056, 19.036], [4.509, 4.646, 18.998], [4.546, 0.752, 14.549], [8.114, 5.717, 14.998], [-0.411, 8.061, 19.034], [7.487, 3.696, 11.926], [4.581, 9.798, 21.041], [8.728, 5.763, 13.214], [9.802, 0.208, 16.589], [9.758, 1.066, 19.09], [5.493, 3.787, 15.876], [0.436, 2.821, 17.212], [3.956, 3.535, 14.891], [3.602, 0.619, 16.74], [9.346, 2.339, 16.413], [3.09, 2.461, 12.899], [7.168, 8.424, 16.772]]}, "run_times": ["melt and quench of 2 cells with the learned potential PET-MAD, 64 runs (167 atoms): 2,096 to 5,328 s each on 4 vCPUs (AMD EPYC, Intel Xeon).", "r²SCAN relaxation, 128 runs (167 atoms): 142 to 1,165 s each on 16 vCPUs (AMD EPYC, Intel Xeon).", "HSE06 single point, 4 runs (167 atoms): 651 to 1,505 s each on 16 vCPUs (AMD EPYC, Intel Xeon)."]}